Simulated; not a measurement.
{"formula": "MgTi5O10", "space_group": "P2_1/m", "property": "magnetic ground state among collinear orders", "method": {"name": "r²SCAN", "program": "dft", "known_error": "On oxides and halides that come out as metals without a U in our tests, it told rightly whether a magnet has a net moment or is an antiferromagnet in 25 of 44, and gave moments to 32 of 38 that have no magnetic order. Its competing phases and elements may have used any of our builds. Put on one zero, their energies agreed within 0.13 meV per atom in nine of ten, but about one magnetic run in fifty ended in another state."}, "notes": ["The moments are spins alone, and a site's is that within a sphere whose radius is about 0.4 of its atom's shortest bond.", "A label such as Ti1 counts that element's sites, in the structure's order.", "The polarisation is averaged over about 0.1 eV.", "Without a U, r²SCAN can turn an insulating oxide or halide with moments into a metal.", "r²SCAN can give a metal moments that are too large, or that the real one lacks, and can choose the wrong order."], "caution": "Some of these results are doubtful; see the notes after them.", "structure": {"cell": {"a": 5.221, "b": 9.99, "c": 7.477, "beta": 109.5}, "sites": [["Mg", "2e", 0.0399, 0.25, 0.1534], ["Ti", "2e", 0.5434, 0.25, 0.6545], ["Ti", "4f", 0.0465, 0.0622, 0.8208], ["Ti", "4f", 0.4546, 0.565, 0.6835], ["O", "2e", 0.4165, 0.25, 0.3697], ["O", "2e", 0.9089, 0.25, 0.8572], ["O", "4f", 0.1831, 0.6117, 0.7722], ["O", "4f", 0.2182, 0.067, 0.0953], ["O", "4f", 0.2858, 0.5687, 0.4056], ["O", "4f", 0.3222, 0.118, 0.7264]], "relaxed_in": "r²SCAN", "starting_structure": "a calculated one from the Materials Project"}, "values": {"magnetic_order": "ferromagnetic", "kind_of_order_is_decided_in_this_method": false, "net_moment_μB_per_formula_unit": 2.0, "magnetisation_T": 0.13, "site_moments_μB": {"Ti1": 0.48, "Ti2": 0.27, "Ti3": 0.21, "O6": -0.03}, "spin_polarisation_at_fermi_level_percent": 100, "whole_band_gap_of_the_insulating_spin_eV": 4.05, "list_of_orders": [{"order": "parallel spins", "energy_meV_per_magnetic_atom": 0}, {"order": "spins opposed in all of the Ti1–Ti2 pairs at 3.13 Å, all of the Ti1–Ti3 pairs at 3.13 Å, none of the Ti3–Ti3 pairs at 3.70 Å, none of the Ti1–Ti2 pairs at 3.74 Å, none of the Ti2–Ti2 pairs at 3.75 Å and none of the Ti2–Ti3 pairs at 3.81 Å", "energy_meV_per_magnetic_atom": 0.5}, {"order": "spins opposed in all of the Ti1–Ti2 pairs at 3.13 Å, none of the Ti1–Ti3 pairs at 3.13 Å, none of the Ti3–Ti3 pairs at 3.70 Å, none of the Ti1–Ti2 pairs at 3.74 Å, none of the Ti2–Ti2 pairs at 3.75 Å and all of the Ti2–Ti3 pairs at 3.81 Å", "energy_meV_per_magnetic_atom": 4.4}]}, "ground_state": {"method": "r²SCAN", "program": "dft", "energy_above_hull_meV_per_atom": 0}, "notes_on_the_results": {"notes": ["By their coarse meshes of k-points, the list's energies can be several meV off.", "In r²SCAN+U the crystal comes out antiferromagnetic instead.", "The magnetic order is undecided, since the lowest states are too close to rank with confidence. One of them has opposed spins and no net moment, and the values are for another. The pairs that O bridges at over 140° are Ti–O–Ti at 3.74 to 3.81 Å (149 to 154°).", "No state is clearly lower than this one, of those found from 72 collinear starts. The list's distances and energies, per magnetic atom, are from rougher runs with fewer k-points, on the structure relaxed from parallel spins. With the two compared states relaxed and with the full k-points, the best other state lies 0.6 meV per magnetic atom lower. That is so slight that parallel spins are shown by convention. The list leaves out further states, from +8.6 up. The atoms that count as magnetic here are 3/5 of the Ti.", "It is a half-metal, with its gap in the minority spin."]}}